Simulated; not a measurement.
{"formula": "CaPd(PO4)2", "space_group": "P-3", "property": "effective masses", "method": {"name": "r²SCAN without spin–orbit coupling or phonons, as the bare bands' conductivity masses, averaged over each edge's carriers at 300 K", "program": "The DFT code and BoltzTraP2 26.3.1"}, "notes": ["A carrier's mass is the harmonic mean over directions.", "The distance to the next band is the least at one k-point, among the states within 0.1 eV of the edge.", "Coordinates of k are in the reciprocal axes of the conventional cell.", "The remaining notes are on the crystal's structure and ground state.", "In our tests on compounds of Rh, Ir, Pd, Pt or Au with oxygen or a halogen, the gap in r²SCAN was typically 30 to 50% narrower than HSE06's, which may itself be too wide."], "caution": "Some of these results are doubtful; see the notes after them.", "values": {"electron_mass_mₑ": 11, "electron_masses_by_direction_mₑ": {"in the ab plane": 11, "along c": 11}, "electron_density_of_states_mass_mₑ": 22, "effective_density_of_conduction_states_at_300_K_per_cm3": 2.6e+21, "conduction_bottom_at": "near k = (0.18, 0.09, 0.38)", "distance_to_the_next_conduction_band_eV": 0.0, "hole_mass_mₑ": 3.0, "hole_masses_by_direction_mₑ": {"in the ab plane": 2.7, "along c": 3.8}, "hole_density_of_states_mass_mₑ": 4.5, "effective_density_of_valence_states_at_300_K_per_cm3": 2.4e+20, "valence_top_at": "near k = (0.33, 0.33, 0.47)", "distance_to_the_next_valence_band_eV": 0.18}, "structure": {"cell": {"a": 4.72, "c": 7.123}, "sites": [["Ca", "1a", 0, 0, 0], ["Pd", "1b", 0, 0, 0.5], ["P", "2d", "1/3", "2/3", 0.2569], ["O", "2d", "1/3", "2/3", 0.045], ["O", "6g", 0.0369, 0.3376, 0.3212]], "relaxed_in": "r²SCAN", "starting_structure": "a calculated one from the Alexandria database"}, "ground_state": {"method": "r²SCAN", "program": "dft", "energy_above_hull_meV_per_atom": 61, "magnetic_order": "none"}, "notes_on_the_results": {"notes": ["HSE06 puts the valence top near k = (0.33, 0.33, 0.33), so the holes' masses may differ from these."], "on_the_method": {"known_error": "We have no test on bands as narrow as its electrons', whose masses depend strongly on the functional, and whose real carriers often hop as small polarons."}}, "run_times": {"this_property": ["r²SCAN single point with band energies, 3 runs (12 atoms, 81 k-points): from 7 s (bands at 2 k-points) to 18 s (bands at 109 k-points) on 4 vCPUs (AMD EPYC), summing to 37 s.", "r²SCAN single point with band energies, 3 runs (12 atoms, 81 k-points): from 6 s (bands at 291 k-points) to 8 s (bands at 320 k-points) on 16 vCPUs (AMD EPYC), summing to 22 s.", "BoltzTraP2, band interpolation and Boltzmann transport (12 atoms, 6 bands, 428 irreducible k-points): 12 s on 4 vCPUs (AMD EPYC).", "Together these used 9.1 vCPU-minutes."]}}